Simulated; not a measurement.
{"formula": "TlFe2SnO6", "space_group": "P1", "property": "electric field gradients and quadrupole couplings", "method": {"name": "r²SCAN+U (U = 2.5 eV on Fe)", "program": "dft", "known_error": "In our tests on 74 crystals, none a known magnet or with a U, 83 quadrupole couplings lay typically 10% from the measured ones, but small ones can be far off, and in four salts with nearly degenerate d orbitals Fe's Mössbauer splittings were mostly 1.6 to 3 times too large."}, "notes": ["The gradients are for atoms at rest. Vzz is the tensor's principal value of largest size. A coupling is the size of eQVzz/h, for the isotope's tabulated quadrupole moment Q (Stone, IAEA, INDC(NDS)-0833, 2021). A site's number counts its element's sites in the structure's order.", "Spin–orbit coupling is left out, which can move the gradients at and beside Tl and Sn. In our tests it moved some heavy elements' by next to nothing, and Bi's in Bi₂Se₃ by over half.", "We haven't compared a gradient at Tl with measurement, so the known error doesn't cover it.", "The gradients are those of the magnetic state, whose order, uneven filling of the orbitals or slight distortion can give a site a gradient or an asymmetry that the structure's symmetry forbids. Where it makes a site's atoms differ, the largest is given. An NQR line leaves out the hyperfine field of that order, which would split it.", "The remaining notes are on the crystal's structure and ground state.", "r²SCAN+U can choose the wrong magnetic order, or give one to a crystal that really has none."], "caution": "Some of these results are doubtful; see the notes after them.", "values": {"sites": {"Tl": {"Vzz_1e21_V_per_m2": 26.1, "asymmetry": 0.13}, "Fe1": {"Vzz_1e21_V_per_m2": 16.9, "asymmetry": 0.11}, "Fe2": {"Vzz_1e21_V_per_m2": 1.69, "asymmetry": 0.53}, "Sn": {"Vzz_1e21_V_per_m2": 3.65, "asymmetry": 0.47}, "O1": {"Vzz_1e21_V_per_m2": 5.96, "asymmetry": 0.78, "Vzz_axis": "towards a neighbouring Sn", "isotope": "17O", "quadrupole_coupling_size_MHz": 3.69, "highest_NQR_line_MHz": 1.01}, "O2": {"Vzz_1e21_V_per_m2": 5.12, "asymmetry": 0.5, "Vzz_axis": "at 73° to its shortest bond (to Fe)", "isotope": "17O", "quadrupole_coupling_size_MHz": 3.17, "highest_NQR_line_MHz": 0.909}, "O3": {"Vzz_1e21_V_per_m2": 5.61, "asymmetry": 0.46, "Vzz_axis": "at 73° to its shortest bond (to Fe)", "isotope": "17O", "quadrupole_coupling_size_MHz": 3.47, "highest_NQR_line_MHz": 1.0}, "O4": {"Vzz_1e21_V_per_m2": 5.33, "asymmetry": 0.81, "Vzz_axis": "towards a neighbouring Sn", "isotope": "17O", "quadrupole_coupling_size_MHz": 3.3, "highest_NQR_line_MHz": 0.901}, "O5": {"Vzz_1e21_V_per_m2": 5.98, "asymmetry": 0.81, "Vzz_axis": "towards a neighbouring Sn", "isotope": "17O", "quadrupole_coupling_size_MHz": 3.7, "highest_NQR_line_MHz": 1.01}, "O6": {"Vzz_1e21_V_per_m2": 5.63, "asymmetry": 0.32, "Vzz_axis": "at 45° to its shortest bond (to Sn)", "isotope": "17O", "quadrupole_coupling_size_MHz": 3.48, "highest_NQR_line_MHz": 1.03}}}, "structure": {"cell": {"a": 5.339, "b": 5.394, "c": 5.621, "alpha": 91.35, "beta": 117.68, "gamma": 119.36}, "sites": [["Tl", "1a", 0, 0, 0], ["Fe", "1a", 0.4345, 0.2114, 0.6592], ["Fe", "1a", 0.4516, 0.7234, 0.1798], ["Sn", "1a", 0.0278, 0.5127, 0.5457], ["O", "1a", 0.2524, 0.4473, 0.3618], ["O", "1a", 0.2696, 0.3493, 0.8558], ["O", "1a", 0.5046, 0.9109, 0.8633], ["O", "1a", 0.558, 0.1096, 0.3736], ["O", "1a", 0.9123, 0.7988, 0.3689], ["O", "1a", 0.9473, 0.589, 0.8663]], "relaxed_in": "r²SCAN+U (U = 2.5 eV on Fe)", "starting_structure": "a calculated one from the Alexandria database"}, "ground_state": {"method": "r²SCAN+U", "program": "dft", "energy_above_hull_meV_per_atom": 125, "magnetic_order": "ferrimagnetic"}, "notes_on_the_results": {"notes": ["By Löwdin's projections, O1's p orbital along the axis of Vzz holds 1.59 electrons, and the two across it 1.76 each on average; O5's p orbital along the axis of Vzz holds 1.60 electrons, and the two across it 1.76 each on average; O6's p orbital along the axis of Vzz holds 1.58 electrons, and the two across it 1.75 each on average. These counts move charge from anions to cations, so they compare only between sites with like neighbours, and to about 0.03 electron. In our tests an imbalance of under 0.2 electron followed the gradient poorly.", "At Tl, Fe1, Fe2 and Sn, a coarser mesh of k-points may change the gradient by up to a quarter, or by 0.04 × 10²¹ V/m² where it is small.", "Where the asymmetry is near 1, Vzz's sign and axis say little.", "The remaining notes are on the crystal's structure and ground state.", "The electrons with a U may settle in several states, and this is the lowest that a search found in this cell.", "The crystal comes out as a metal with its U, which suits insulators: a U favours moments, and an order of charges or orbitals that would open a gap can be missed."]}, "run_times": {"this_property": ["r²SCAN+U single point with electric field gradients, 2 runs (10 atoms, spin-polarised): 5.0 min (1,584 k-points) and 10 min (15×15×15 k-mesh) on 16 vCPUs (Intel Xeon).", "r²SCAN+U single point (10 atoms, 9×9×9 k-mesh, spin-polarised): 1.8 min on 16 vCPUs (Intel Xeon).", "Together these used 4.5 vCPU-hours."]}}